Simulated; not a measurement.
{"formula": "HgAu2S2", "space_group": "C2/m", "property": "refractive index and optical absorption", "method": {"name": "r²SCAN+rVV10 by independent particles, moved to HSE06's gap, without excitons, local fields, phonons or spin–orbit coupling", "program": "dft", "known_error": "In our tests on 54 crystals with direct gaps over 1.2 eV, it missed the refractive index measured below the gap by 3% on average, while Abbe numbers were about a quarter too high, and absorption near the edge was often only half the measured."}, "notes": ["Local fields would lower the index and the absorption most for light polarised perpendicular to its layers. In our tests on four layered semiconductors, that index less the one within the layers was 0.2 to 0.6 too high, so a large birefringence may be half the real one, and a small one many times too small or of the wrong sign. If p, d or f levels of Hg and Au form a band edge, spin–orbit coupling mixes them, which can brighten a weak or forbidden transition, though not one that parity forbids, and can shrink the spread between polarisations.", "The onsets share the error of HSE06's gap. In our tests on 150 semiconductors to which it gave 1 to 4 eV, HSE06 missed the measured gap by 0.3 eV on average, and was up to about 1 eV too narrow in ionic ones.", "Coordinates of k are in the reciprocal axes of the conventional cell.", "The remaining notes are on the crystal's structure and ground state.", "The gap in r²SCAN+rVV10 is typically 20 to 30% too narrow, by our tests.", "With spin–orbit coupling a gap in r²SCAN+rVV10 is usually too narrow, so it needn't be nearer the real one than the gap without."], "caution": "Some of these results are doubtful; see the notes after them.", "structure": {"cell": {"a": 6.858, "b": 6.769, "c": 5.148, "beta": 92.18}, "sites": [["Hg", "2a", 0, 0, 0], ["Au", "4f", 0.25, 0.25, 0.5], ["S", "4i", 0.3041, 0, 0.7978]], "relaxed_in": "r²SCAN+rVV10", "starting_structure": "a calculated one from the Open Quantum Materials Database"}, "values": {"refractive_index_at_long_wavelengths": 2.71, "electronic_permittivity": 7.33, "refractive_index_at_589_nm": 2.95, "refractive_index_at_589_nm_by_polarisation": {"at 34° from c": 2.76, "along b": 2.87, "at 32° from a": 3.19}, "birefringence_at_long_wavelengths": 0.305, "birefringence_at_589_nm": 0.436, "abbe_number": null, "onset_of_direct_absorption_at_1_per_μm_eV": 2.61, "onset_above_band_gap_eV": 0.54, "onset_of_direct_absorption_at_10_per_μm_eV": 3.17, "direct_absorption_at_589_nm_per_μm": 0, "efficiency_of_an_ideal_solar_cell_0.5_μm_thick_by_direct_absorption_percent": 8.4}, "ground_state": {"method": "r²SCAN+rVV10", "program": "dft", "energy_above_hull_meV_per_atom": 0, "magnetic_order": "none"}, "notes_on_the_results": {"notes": ["Every transition is moved up by 0.63 eV, which makes the least direct gap 2.40 eV, as in HSE06. The band gap in HSE06 is 2.07 eV, and without phonons nothing is absorbed between the two.", "The transition across r²SCAN+rVV10's least direct gap, at the zone-boundary point k = (1, 0, 0), is weak: its Kane energy 2|p|²/m is 0.19 eV, as a mean over polarisations. The first transition at that point whose mean Kane energy is 1 eV or more lies 0.20 eV higher.", "Some polarisation reaches 1 per μm at 2.58 eV, and at 2.85 eV all of them do, a spread of 0.27 eV. The first polarisation lies at 33° from a and the last at 45° from c, 80° apart.", "Up to 9 eV, the mean ε₂, smoothed by 0.1 eV, has peaks of 11 at 4.9 eV and 9.8 at 6.0 eV.", "The mean index rises by 0.2775 from 656 to 486 nm, for an Abbe number of 7.0, which doesn't count, since the crystal absorbs at or near those wavelengths.", "Sunlight (AM1.5G) offers 13.0 mA/cm² above the band gap of 2.07 eV, of which a film 500 nm thick on a mirror, with no reflection at its front, absorbs 5.2 by direct transitions. With only the radiative loss of a perfect absorber with that gap, a film's efficiency would be 8.4%. With so indirect a gap a real film also absorbs with a phonon's help, as silicon does, and could be far more efficient.", "Spin–orbit coupling, which is left out, narrows the least direct gap by 0.14 eV, and may move the onsets by as much."]}, "run_times": {"this_property": ["HSE06 single point with band energies (5 atoms, 147 k-points, bands at 3 k-points): 14 s on 16 vCPUs (AMD EPYC).", "r²SCAN+rVV10 single point with independent-particle optics (5 atoms, 128 k-points, 58 bands, k·p interpolation between the k-points): 30 s on 4 vCPUs (Intel Xeon).", "r²SCAN+rVV10 single point with independent-particle optics (5 atoms, 128 k-points, 1 k-point for the optics, 10 empty bands): 16 s on 4 vCPUs (Intel Xeon).", "Together these used 6.8 vCPU-minutes."]}}